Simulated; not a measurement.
{"formula": "LiP5", "space_group": "Pna2_1", "property": "piezoelectric response", "method": {"name": "r²SCAN, from the Berry phases and stresses of strained cells, the Born charges and the vibrations at Γ, at 0 K", "program": "dft", "known_error": "In our tests of r²SCAN on three crystals like wurtzite, d₃₃ was 2 to 20% from the measured one, and a soft crystal's coefficients, or those whose electrons' and atoms' parts largely cancel, can be much further off."}, "notes": ["The coefficients are the independent ones of one domain, in Voigt's notation, with x along a and y in the plane of a and b. e is for a held strain, and d for a free crystal. Both change sign in the inverted crystal.", "The remaining notes are on the crystal's structure and ground state.", "The gap in r²SCAN is typically 20 to 30% too narrow, by our tests."], "caution": "Some of these results are doubtful; see the notes after them.", "values": {"largest_longitudinal_e_C_per_m2": 0.51, "largest_longitudinal_d_pC_per_N": 9.1, "largest_shear_d_pC_per_N": 23.9, "size_of_hydrostatic_d_pC_per_N": 4.8, "largest_longitudinal_g_mV_m_per_N": 59.6, "largest_thickness_coupling_k2_percent": null, "largest_shear_thickness_coupling_k2_percent": null, "largest_clamped_film_e31f_C_per_m2": 0.71, "largest_harvesting_figure_GPa": null, "e_C_per_m2": {"e15": 0.04, "e24": 0.4, "e31": -0.27, "e32": -0.02, "e33": -0.51}, "d_pC_per_N": {"d15": 1.1, "d24": 23.9, "d31": -2.8, "d32": 1.2, "d33": -3.3}, "elastic_constants_GPa": {"C11": 85.5, "C12": 19.8, "C13": 16.6, "C22": 56.1, "C23": 9.5, "C33": 144, "C44": 16.8, "C55": 37.4, "C66": 14.4}}, "structure": {"cell": {"a": 10.52, "b": 6.689, "c": 6.588}, "sites": [["Li", "4a", 0.0781, 0.0373, 0], ["P", "4a", 0.0854, 0.5836, 0.3738], ["P", "4a", 0.0927, 0.5953, 0.858], ["P", "4a", 0.1304, 0.1105, 0.6306], ["P", "4a", 0.1915, 0.4459, 0.1154], ["P", "4a", 0.1919, 0.4214, 0.6154]], "relaxed_in": "r²SCAN", "starting_structure": "a measured one from the Crystallography Open Database"}, "ground_state": {"method": "r²SCAN", "program": "dft", "energy_above_hull_meV_per_atom": 13, "magnetic_order": "none"}, "notes_on_the_results": {"notes": ["The longitudinal e is largest in size along c, at −0.51 C/m². Of that, +0.05 comes from the electrons with the atoms held, and −0.56 from the atoms' shifts.", "The coupling k² of a plate's longitudinal thickness vibration is too unsure to count as a result, since a strain or a vibration is so soft that a small error in its stiffness would change it by more than a quarter. A shear thickness vibration's k² is too unsure to count as a result, since a small error in the forces would change it by more than a quarter.", "In a film that its substrate holds in the plane, the transverse coefficient e₃₁,f, which is the charge on its faces for a stretch in the plane, is up to 0.71 C/m² in size, with the film's normal along (x, y, z) = (0.00, 0.94, 0.35). With that normal, e₃₁,f is −0.71 C/m² for a stretch along (x, y, z) = (0.00, −0.35, 0.94), against −0.16 for one across that. Of the −0.71, +0.02 comes from the electrons with the atoms held, and −0.73 from the atoms' shifts, to which the vibration at 96 cm⁻¹ (56% Li and 44% P, by kinetic energy) gives −0.61. Its square over the permittivity is too unsure to count as a result, since a small error in the forces would change that by more than a quarter.", "In size, the largest longitudinal d is 9.1 pC/N, along (x, y, z) = (0.00, 0.84, 0.54). The largest voltage coefficient g of a plate with electrodes on its faces, which is d over the free crystal's permittivity, both along its normal, is 59.6 mV m/N, along (x, y, z) = (0.00, 0.81, 0.59). The largest shear coefficient of any cut is 23.9 pC/N in size, with the field along b, and the shear in a plane that contains the field. The hydrostatic coefficient, which is the polarisation that an equal pressure on all sides gives, is 4.8 pC/N in size. For a field along the polar axis, in whichever sense gives the larger result, the least of the three principal strain coefficients is −1.2 pC/N.", "Those oversensitive figures came out as follows: the longitudinal k² 1.6%, the shear k² 5.5% and e₃₁,f²/ε 3.2 GPa."]}, "run_times": {"this_property": ["r²SCAN DFPT Γ-point phonons, permittivity and Born charges with their ground state (24 atoms, 36 k-points, further k-points of its own for the field's response): 2.0 min on 16 vCPUs (AMD EPYC).", "r²SCAN single point with Berry-phase polarisation, 7 runs (24 atoms, 100 k-points): 10 to 17 s each on 16 vCPUs (AMD EPYC), summing to 96 s.", "Together these used 58 vCPU-minutes."]}}